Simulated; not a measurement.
{"formula": "MgSc2O4", "space_group": "Fd-3m", "property": "Seebeck coefficient against doping and temperature", "of": {"carriers": "electrons"}, "method": {"name": "Boltzmann equation at a constant relaxation time, on HSE06's bands with spin–orbit coupling, as our own script fitted them to its levels and r²SCAN's", "program": "The DFT code and BoltzTraP2 26.3.1", "known_error": "In our only tests with gaps over 1 eV in r²SCAN, on three oxides and TiCoSb, whose gaps reach 2.2 eV, it fell short of all 14 measured coefficients, typically by a third."}, "notes": ["BoltzTraP2 interpolated the bands from 52 k-points that symmetry leaves distinct, and misses further points near the edges by about 2 meV.", "Each mass is that of one parabolic band with as many electrons and the same conductivity or Seebeck coefficient.", "While one sign of carrier conducts, the coefficient depends on how the relaxation time changes with energy, and not on its length. The second set of values has scattering in proportion to the density of states, which in doped crystals missed measurements by more, nearly always falling short, and sometimes had the wrong sign.", "The highest power factor is sought among the dopings of 10¹⁷ to 10²¹ per cm³ that give the coefficient the carriers' own sign, and leave the Fermi level within 0.5 eV of the gap.", "Doping only moves the Fermi level in the static crystal's bands, which is crude at 10²¹ per cm³. Phonon drag and polarons are left out, and whether the crystal can be so doped or so heated isn't calculated.", "The remaining notes are on the crystal's structure and ground state.", "The gap in r²SCAN is typically 20 to 30% too narrow, by our tests."], "values": {"net_doping_per_cm3": [1e+18, 1e+19, 1e+20, 1e+21], "seebeck_coefficient_microvolt_per_K": {"300 K": [-537, -340, -158, -44], "600 K": [-629, -432, -239, -86], "900 K": [-685, -487, -292, -124]}, "seebeck_coefficient_with_scattering_by_density_of_states_microvolt_per_K": {"300 K": [-486, -291, -118, -23], "600 K": [-577, -380, -190, -48], "900 K": [-629, -431, -237, -72]}, "conductivity_over_relaxation_time_1e18_per_ohm_m_s": {"300 K": [0.032, 0.31, 3.1, 28], "600 K": [0.03, 0.3, 3.0, 27], "900 K": [0.029, 0.29, 2.8, 26]}, "fermi_level_above_the_conduction_band_bottom_eV": {"300 K": [-0.1, -0.04, 0.04, 0.24], "600 K": [-0.25, -0.13, 0.0, 0.23], "900 K": [-0.42, -0.25, -0.06, 0.21]}, "conductivity_mass_in_electron_masses": {"300 K": [0.89, 0.9, 0.91, 1.0], "600 K": [0.94, 0.94, 0.95, 1.0], "900 K": [0.99, 0.99, 1.0, 1.1]}, "seebeck_mass_in_electron_masses": {"300 K": [1.4, 1.4, 1.4, 1.5], "600 K": [1.4, 1.4, 1.4, 1.5], "900 K": [1.5, 1.5, 1.5, 1.6]}, "highest_power_factor_over_relaxation_time_1e10_W_per_m_K2_s": {"300 K": 7.8, "600 K": 22, "900 K": 40}, "doping_at_that_power_factor_per_cm3": {"300 K": 2e+20, "600 K": 4e+20, "900 K": 9e+20}, "seebeck_coefficient_at_that_power_factor_microvolt_per_K": {"300 K": -130, "600 K": -135, "900 K": -128}, "gap_of_these_bands_eV": 5.71}, "structure": {"origin_choice": 2, "cell": {"a": 8.746}, "sites": [["Mg", "8a", 0.125, 0.125, 0.125], ["Sc", "16d", 0.5, 0.5, 0.5], ["O", "32e", 0.2588, 0.2588, 0.2588]], "relaxed_in": "r²SCAN", "starting_structure": "a calculated one from the Alexandria database"}, "ground_state": {"method": "r²SCAN", "program": "dft", "energy_above_hull_meV_per_atom": 45, "magnetic_order": "none"}, "notes_on_the_results": {"notes": ["The bands are r²SCAN's, corrected by a fit to HSE06's own levels at 34 k-points. Near the edges the fit misses a point that is left out of it by about 1 meV, on average.", "The bands have a gap of 5.71 eV, against a gap of 4.44 eV in r²SCAN with spin–orbit coupling.", "Within 0.3 eV of their bottom, the conduction bands have minima at Γ (one valley, shared by 2 bands)."]}, "run_times": {"this_property": ["r²SCAN+SOC single point with band energies, 3 runs (14 atoms, 4×4×4 k-mesh): from 8 s (bands at 16 k-points) to 12 s (bands at 53 k-points) on 16 vCPUs (AMD EPYC), summing to 31 s.", "r²SCAN+SOC single point with band energies (14 atoms, 4×4×4 k-mesh, bands at 4 k-points): 9 s on 4 vCPUs (AMD EPYC).", "Gaussian-process model of a hybrid's correction to the bands, 3 runs: 1 to 2 s each on 4 vCPUs (AMD EPYC), summing to 4 s.", "HSE06+SOC single point with band energies, 2 runs (14 atoms, 3×3×3 k-mesh, light settings): 34 s (bands at 12 k-points) and 53 s (bands at 18 k-points) on 16 vCPUs (AMD EPYC).", "BoltzTraP2, band interpolation and Boltzmann transport (14 atoms, 12 bands, 52 irreducible k-points): 8 s on 4 vCPUs (AMD EPYC).", "BoltzTraP2, band interpolation and search for valleys (14 atoms, 12 bands, 52 irreducible k-points): 3 s on 4 vCPUs (AMD EPYC).", "Together these used 33 vCPU-minutes."]}}